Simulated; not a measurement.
{"formula": "Zr3CoGa3", "space_group": "C2/m", "property": "relaxed structure and formation energy", "method": {"name": "r²SCAN", "program": "dft", "known_error": "On magnetic metals in our tests, it missed measured formation enthalpies by 0.08 eV per atom and volumes by 2% on average. Its competing phases and elements may have used any of our builds. Put on one zero, their energies agreed within 0.13 meV per atom in nine of ten, but about one magnetic run in fifty ended in another state."}, "notes": ["A learned potential took the relaxation's first steps, and DFT finished it. No distortion of lower symmetry was looked for, except any that an order of spins or orbitals brings, so the crystal may be unstable against one.", "The hull is built from a list of measured and predicted phases of these elements, in the same method. Most of those were relaxed by a learned potential and then loosely by DFT, which in a few left the potential's cell as it was.", "In our tests the cohesive energies of 22 transition metals missed by 0.4 eV per atom on average, and a compound carries its elements' errors in proportion.", "The states at the Fermi level are averaged over about 0.1 eV.", "A label such as Zr1 counts that element's sites, in the structure's order.", "The formation energy is relative to ω-Zr (lower in r²SCAN than its usual form), ferromagnetic fcc Co (lower in r²SCAN than its usual form) and α-Ga.", "Our list of phases has no other structure of this formula, so none was compared.", "r²SCAN puts the magnetic metals Cr, Fe and Co too low in energy beside many of their compounds, so one that has been made can seem unstable, most of all where that element is among its competing phases. In our tests, the formation energies of CoSb, Co₂P, Zr₂Co, HfCo₂, FeGe, FeSi and Cr₃Si lay about 0.1 to 0.2 eV per atom above measured ones, but those of Pt's alloys with Cr or Fe (CrPt₃, FePt, FePt₃ and Fe₃Pt) lay about as far below.", "r²SCAN can give a metal moments that are too large, or that the real one lacks, and can choose the wrong order."], "caution": "Some of these results are doubtful; see the notes after them.", "values": {"formation_energy_eV_per_atom": -0.604, "energy_above_hull_meV_per_atom": 38, "cohesive_energy_eV_per_atom": 4.93, "band_gap_eV": 0.0, "states_at_fermi_level_per_eV_per_atom": 0.52, "unenhanced_sommerfeld_coefficient_mJ_per_K2_per_mol_of_atoms": 1.23, "density_g_per_cm3": 7.18, "volume_Å3_per_atom": 17.89, "magnetic_order": "antiferromagnetic", "kind_of_order_is_decided_in_this_method": true, "net_moment_μB_per_formula_unit": 0.0, "dimensions_of_bonding": 3, "is_polar": false, "nearest_neighbours_Å": {"Co–Ga": 2.35, "Ga–Ga": 2.51, "Zr–Co": 2.76, "Zr–Ga": 2.78}, "neighbours": {"Zr1": "4 Co (2 at 2.76, 1 at 2.94 and 1 at 3.20 Å), 7 Ga at 2.78 to 3.16 Å and 5 Zr at 3.41 to 3.76 Å", "Zr2": "7 Ga at 2.79 to 3.03 Å and 8 Zr at 3.40 to 3.80 Å", "Zr3": "6 Ga at 2.78 to 2.94 Å, 2 Co at 3.14 Å and 7 Zr at 3.40 to 3.80 Å", "Co": "4 Ga (2 at 2.35, 1 at 2.45 and 1 at 2.49 Å), 6 Zr at 2.76 to 3.20 Å and 2 Co at 3.07 Å", "Ga1": "3 Co (2 at 2.35 and 1 at 2.45 Å), 1 Ga at 2.57 Å and 6 Zr at 2.78 to 3.16 Å", "Ga2": "2 Ga at 2.51 and 2.54 Å and 7 Zr at 2.79 to 3.03 Å", "Ga3": "1 Co at 2.49 Å, 1 Ga at 2.54 Å and 7 Zr at 2.78 to 2.94 Å"}, "lowest_mixture_of_other_formulas": [{"formula": "ZrGa", "space_group": "I4_1/amd", "share_of_atoms": 0.714, "formation_energy_eV_per_atom": -0.724, "structure_is_from": "the Materials Project"}, {"formula": "Co2ZrGa", "space_group": "Fm-3m", "share_of_atoms": 0.286, "formation_energy_eV_per_atom": -0.434, "structure_is_from": "the Materials Project"}], "energy_above_that_mixture_meV_per_atom": 38}, "structure": {"cell": {"a": 10.158, "b": 3.972, "c": 13.235, "beta": 110.25}, "sites": [["Zr", "4i", 0.0367, 0, 0.382], ["Zr", "4i", 0.1059, 0, 0.9206], ["Zr", "4i", 0.2431, 0, 0.2265], ["Co", "4i", 0.2649, 0, 0.5917], ["Ga", "4i", 0.3671, 0, 0.4493], ["Ga", "4i", 0.3828, 0, 0.9253], ["Ga", "4i", 0.4659, 0, 0.7652]], "relaxed_in": "r²SCAN", "before_relaxation": {"source": "a calculated one from the Alexandria database", "space_group": "C2/m", "cell": {"a": 10.13, "b": 3.921, "c": 13.432, "beta": 108.95}, "sites": [["Zr", "4i", 0.0218, 0, 0.3786], ["Zr", "4i", 0.1086, 0, 0.9242], ["Zr", "4i", 0.2379, 0, 0.2366], ["Co", "4i", 0.2663, 0, 0.6151], ["Ga", "4i", 0.3596, 0, 0.4615], ["Ga", "4i", 0.3842, 0, 0.9238], ["Ga", "4i", 0.4808, 0, 0.77]]}}, "notes_on_the_results": {"notes": ["The relaxed crystal is itself among the listed phases, one from Alexandria.", "In its magnetic order, a distortion shifts atoms by up to 0.01 Å, which is averaged out in the structure that is given."]}, "run_times": {"relaxation_and_ground_state": ["The learned potential PET-OMat, first guess at the structure, which DFT may not use (14 atoms): 14 s on 4 vCPUs (AMD EPYC).", "r²SCAN single point, 2 runs (14 atoms, spin-polarised): 16 s (36 k-points) and 4.2 min (441 k-points) on 4 vCPUs (Intel Xeon).", "r²SCAN relaxation (14 atoms, 144 k-points, spin-polarised, 15 steps): 85 s on 16 vCPUs (AMD EPYC).", "r²SCAN single point, 21 runs: from 9 s (14 atoms, 200 k-points, light settings) to 1.9 min (56 atoms, 100 k-points, spin-polarised) on 16 vCPUs (AMD EPYC), summing to 15 min.", "r²SCAN relaxation, 2 runs (spin-polarised): 85 s (28 atoms, 96 k-points, 6 steps) and 2.9 min (56 atoms, 36 k-points, 5 steps) on 16 vCPUs (AMD EPYC).", "r²SCAN single point with band energies (56 atoms, 100 k-points, bands at 100 k-points, spin-polarised): 5.4 min on 16 vCPUs (AMD EPYC).", "Together these used 7.4 vCPU-hours."]}}